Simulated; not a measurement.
{"formula": "GeO2", "space_group": "Pbcn", "property": "point defect", "of": {"defect": "C on O's site"}, "method": {"name": "r²SCAN supercell at one k-point, searched from several starting structures in PBEsol, relaxed in VASP, given its energies by single points in our DFT code, corrected for its size, and set against HSE06's band edges", "program": "VASP 6.6.1 for the supercells' structures, with our DFT code for their energies, our DFT code for the band edges and the permittivity, and pydefect 0.10.1 for the correction", "known_error": "Twenty-four acceptors' levels were 0.26 eV from measured ones on average, and mostly too deep; formation energies were 0.5 eV off for Schottky and Frenkel pairs, nearly all in halides, and a like calculation of neutral oxygen vacancies was 0.8 eV off. All those tests but the oxygen vacancies' had VASP's energies for the supercells, and not our DFT code's. The cells weren't relaxed again in our DFT code, which would usually change the energies only slightly. A capture's relaxation and emission peak are more sensitive to that."}, "notes": ["Charges from +4 to −2 were calculated, in a supercell of 96 atoms whose images lie 10.1 Å apart. There, at one mean-value k-point, away from Γ, VASP relaxed 19 defect structures with PBEsol, and then, with r²SCAN, the best at each charge that the defect held. A relaxation stops, often at its first step in the second functional, once it is predicted to gain under 4 meV more in the first or 8 meV in the second, and that gain is counted. One that runs out of steps may have up to 50 meV left. The size correction (after Kumagai and Oba) uses a static permittivity of 12.0 to 13.7 by axis.", "The remaining notes are on the crystal's structure and ground state.", "The gap in r²SCAN is typically 20 to 30% too narrow, by our tests."], "caution": "Some of these results are doubtful; see the notes after them.", "structure": {"cell": {"a": 4.31, "b": 5.326, "c": 4.771}, "sites": [["Ge", "4c", 0, 0.1578, 0.25], ["O", "8d", 0.2319, 0.1133, 0.5794]], "relaxed_in": "r²SCAN", "starting_structure": "a calculated one from the Materials Project"}, "values": {"host_band_gap_eV": 3.98, "stable_charges": null, "transition_levels": [{"charges": "+4/+2", "above_valence_band_eV": 1.65, "below_conduction_band_eV": 2.33}, {"charges": "+2/+1", "above_valence_band_eV": 2.0, "below_conduction_band_eV": 1.98}, {"charges": "+1/0", "above_valence_band_eV": 2.31, "below_conduction_band_eV": 1.67}, {"charges": "0/-1", "above_valence_band_eV": 3.08, "below_conduction_band_eV": 0.9}], "formation_energy_with_fermi_level_at_valence_band_top_eV": {"+4": -3.33, "+3": -1.63, "+2": -0.02, "+1": 1.98, "0": 4.29, "-1": 7.37}, "formation_energy_with_fermi_level_in_mid_gap_eV": 3.96, "growth_for_these_energies": {"favours_the_defect": "most", "chemical_potentials_from_elements_at_0_K_eV": {"C": 0.0, "O": -2.67}, "in_equilibrium_with": ["elemental C", "elemental Ge"]}, "unpaired_electrons": {"+4": 0, "+2": 0, "+1": 1, "0": 0, "-1": 1}}, "ground_state": {"method": "r²SCAN", "program": "our DFT code", "energy_above_hull_meV_per_atom": 36, "magnetic_order": "none"}, "notes_on_the_results": {"notes": ["Aligned by the mean electrostatic potential, HSE06's valence-band top lies 0.88 eV below r²SCAN's, and its conduction-band bottom 0.31 eV above r²SCAN's, whose gap is 2.79 eV with the supercell's settings. Unless it is said below, a deep level stays put while those edges move, so its depth changes by that edge's shift.", "The formation energies and levels are from single points in our DFT code with r²SCAN, at the same k-point, on the structures that VASP relaxed: the perfect cell's and the defect's at charges of +4, +3, +2, +1, 0, −1 and −2. The elements' energies are our DFT code's too, as the chemical potentials are. The structures, the spins, the orbitals that decide which states count and the relaxation that follows a capture are VASP's. So are r²SCAN's own gap and band edges above, and the energy by which the perfect crystal traps a carrier, which therefore compares only roughly with the energies here.", "The level (+4/+2) takes more than one electron at once, but there the charge +3 lies 0.05 eV higher, so near that a negative U isn't shown.", "At a charge of −1, with one unpaired electron and 72% of the atoms' spin on one C, it has 3 Ge at 1.86 to 1.89 Å, where O had 3 Ge at 1.87 to 1.94 Å. At a charge of 0, it has 1 O at 1.56 Å and 3 Ge at 1.93 to 2.02 Å, where O had 3 Ge at 1.87 to 1.94 Å, and lies 0.5 Å off the site. At a charge of +1, with one unpaired electron and 44% of the atoms' spin on one C, it has 1 O at 1.42 Å and 1 Ge at 1.94 Å, where O had 3 Ge at 1.87 to 1.94 Å (of which 2 Ge are now 2.14 to 2.21 Å away), and lies 0.6 Å off the site, and one O atom has moved 0.7 Å towards the defect's site. At a charge of +2, it has 1 O at 1.31 Å and 1 Ge at 1.95 Å, where O had 3 Ge at 1.87 to 1.94 Å (of which 2 Ge are now 2.15 to 2.62 Å away), and lies 0.7 Å off the site, and one O atom has moved 0.7 Å towards the defect's site. At a charge of +4, it has 2 O at 1.29 to 1.32 Å and 1 Ge at 1.99 Å, where O had 3 Ge at 1.87 to 1.94 Å (of which 2 Ge are now 2.94 to 3.45 Å away), and lies 1.6 Å off the site.", "With the Fermi level at the valence-band top, the formation energy is 12.42 eV at a charge of −2. By these runs that charge is never stable, and in a larger cell the defect may not keep it.", "O₂ is taken as no richer than at 1000 K and 1 bar, and all else is at 0 K. With the Fermi level less than 0.83 eV above the valence-band top its energy is below zero, so it would form until it had pushed the Fermi level back.", "The size correction reaches 2.4 eV, so the energy at a charge of +4 is less sure. No charge more positive than +4 was calculated, though it may reach one, so a level may be missing, and the formation energy too high. Only the nearest neighbours are listed, so longer bonds may be left out. HSE06 often makes so wide a gap too narrow, by a few tenths of an eV or, in the widest, by over 2 eV, so levels may lie further from one edge or both than is given, and one just inside the true gap may be missed. The edges' error also passes into the formation energies of charged states, and of those with a shallow or localised carrier.", "With two or more holes, this defect may have a lower structure than the search found, since the atoms around it can then bond or move in more ways than were tried. So the values that this is likeliest to change aren't given, and the others are for the structures that were found.", "The remaining notes are on the crystal's structure and ground state.", "The crystal lies 36 meV per atom above another structure of this formula, one from the Materials Project in space group P4_2/mnm."]}, "run_times": {"this_property": ["Our DFT code, r²SCAN single point, 9 runs: from 5 s (12 atoms, 96 k-points) to 58 s (96 atoms, 1 k-point, spin-polarised, charged cell) on 4 vCPUs, summing to 5.3 min.", "Our DFT code, HSE06 single point (12 atoms, 108 k-points): 21 s on 16 vCPUs (AMD EPYC).", "Our DFT code, r²SCAN single point with band energies (12 atoms, 216 k-points, bands at 4 k-points): 8 s on 4 vCPUs (AMD EPYC).", "Our DFT code, r²SCAN DFPT Γ-point phonons, permittivity and Born charges with their ground state (12 atoms, 150 k-points, further k-points of its own for the field's response): 25 s on 16 vCPUs (AMD EPYC).", "pydefect, finite-size charge corrections, 26 runs: 2 to 4 s each on 4 vCPUs, summing to 57 s.", "Its runs, timed or not, include those on the perfect crystal, and any on an element, but not those behind its hull of competing phases."]}}